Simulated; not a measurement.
{"fragment": "Rh(hfac)(CO)2", "formula": "RhC7HO4F6", "covered_by": "CH3*, 10 in the cell, or 5.6 a nm²", "abbreviations": {"hfac": "hexafluoroacetylacetonate, C5HO2F6"}, "face": "Rh(211)", "about": "Part of a network of reactions for the thermal atomic layer deposition of Rh on itself. The slab was cut from the crystal at rev-vdW-DF2's lattice (a = 3.811 Å), and is 8.4 Å thick, with its lowest 50% of atoms held. It has (111) terraces three atoms wide, between (100) steps. In rev-vdW-DF2's tests of this slab with Cl, CO and an adatom, a finer k-mesh than the energies' moved an energy of adsorption by up to 0.02 eV (1.3%), a wider cell (where the site was the same) by 0.006 eV (0.4%), and more held layers by 0.03 eV (1.7%), where the percentages are of those energies' mean size. The clean slab has no moment in rev-vdW-DF2, but r²SCAN+rVV10 has a magnetic state that is 2 meV an atom lower, which isn't used.", "method": "Plane-wave PAW DFT in our DFT code. rev-vdW-DF2 made the structures and vibrations, from starts that learned potentials proposed, and r²SCAN+rVV10, optB88-vdW and RPBE are single points on those structures. optB88-vdW is close kin to rev-vdW-DF2, so their agreement shows little. RPBE has no dispersion, so it binds large fragments too weakly, to the slab and to each other. A star marks what is adsorbed. Energies are electronic, with no zero-point energy unless they say so. PET-MAD ran with D3 dispersion. The slab is Rh120, with its lowest 60 atoms held, in a cell of 1.78 nm² by 27.5 Å, with a dipole correction. Its k-mesh is 2×2 shifted for structures and 2×2 shifted for energies, which are extrapolated from a Gaussian smearing of 0.2 eV. Each energy had a search for lower electronic states. rev-vdW-DF2's also tested for a magnet, and the other methods have spin only where it found one. In a bond or a structure the slab's atoms are marked (s) and the layer's (l), and z is from the slab's highest atom under the layer alone. Atoms count as bonded within 1.22 times the sum of their covalent radii plus 0.1 Å, and hollows of different stacking aren't told apart. Wavenumbers are with the slab held still, so by the reduced mass the stretch of a bond to one of its atoms is too low, by up to about half where that atom is much the lighter. The layer is held still too, so the stretch of a heavy atom's bond to one of its light atoms can be several times too low. The layer's copies are spectators, and whatever the equation names is added to them. Every structure has that same count, which stay whole on the slab but are arranged anew, and its energy is taken against the layer alone, as its own search arranged it, which needn't be the lowest way. What is added can squeeze the spectators into the rest of a small cell, which can cost more than on a wide face at this coverage. Only a metal atom that is added, bare or in a complex, may bond to spectators, and not if one of its ligands is their like. Any other bond to one counts as another species, and so as another step. Whether such a layer would form, or last at a process's temperature, isn't tested here.", "the_layer_alone_in_rev-vdW-DF2": {"copies_by_their_bonds": {"C to 1 Rh": 6, "C to 2 Rh; H to 1 Rh": 4}}, "known_errors": ["Against 9 binding energies of H, O and small molecules on Ru, Rh and Ir, derived from measurements, the mean absolute error was 0.33 eV (29% of the mean size) in rev-vdW-DF2, 0.49 (43%) in r²SCAN+rVV10, 0.33 (29%) in optB88-vdW and 0.29 (25%) in RPBE. In rev-vdW-DF2, all of them were too strong. RPBE's error is mostly that of NH₃ and two alkanes, which it binds too weakly or not at all. In rev-vdW-DF2, 7 differences between them of over 0.2 eV (0.61 on average) were 25% off, and 100% had the right sign. So rev-vdW-DF2 missed our pass mark (0.2 eV and 25%, with differences under 50% off and 85% right in sign). Trends between faces are barely tested. No measured case had a halogen, a precursor or a large ligand, or was on Mo or a compound.", "In all 26 whole reactions that were checked against tabulated enthalpies (of metal halides, carbonyls and RuO₄), all four methods put the way from the gaseous precursor to the film too far uphill, by a mean 1.6 to 1.9 eV a molecule (47% to 57% of the mean size). Their spread doesn't show this error, and how it's shared among the steps is unknown.", "That check is of clean faces. Among spectators only two values were checked, water's binding among O on Ru and CO's barrier to burning among O on Rh (with 0.44 of a layer, against the measured 0.5), and the mean absolute error was 0.18 eV (20% of the mean size) in rev-vdW-DF2, 0.33 (37%) in r²SCAN+rVV10, 0.18 (21%) in optB88-vdW and 0.27 (30%) in RPBE. These are too few for a pass.", "A lower arrangement may exist. A fragment that is no step's reactant has seldom had such a start.", "Of 161 random states and tops on covered faces, a search twice as long from another seed found one lower by over 0.1 eV for 29 (18%), by 1.12 eV at most, and only a higher one for 25. It found one for 1 of the 2 that had none.", "In 14 random cases with no spin in the narrower cells, VASP's r²SCAN+rVV10 gave the saddles' heights over their two ends within 0.008 eV of this program's on average (1.0% of their mean size), and 0.04 eV at worst."], "search": "The learned potential PET-MAD relaxed 56 starts, and then 32 changes to the lowest. The starts brought the free molecule down onto the layer or into a hole in it, or took its poses from the clean face, so a lower form may lie behind a barrier. Another learned potential relaxed the lowest again. DFT relaxed 4 of the proposed structures.", "reaction": "Rh(hfac)(CO)2(g) → Rh(hfac)(CO)2*", "its_energy_eV": {"covered": {"rev-vdW-DF2": -1.87, "r²SCAN+rVV10": -2.66, "optB88-vdW": -1.82, "RPBE": 2.18, "range": "4.84 eV, 227% of their mean size (0.84 eV without RPBE)", "signs": "differ, but only by RPBE's"}, "clean": {"rev-vdW-DF2": -4.04, "r²SCAN+rVV10": -4.8, "optB88-vdW": -4.08, "RPBE": -1.51}}, "rise_from_the_clean_face_eV": {"rev-vdW-DF2": 2.17, "r²SCAN+rVV10": 2.14, "optB88-vdW": 2.25, "RPBE": 3.69, "range": "1.55 eV, 60% of their mean size (0.11 eV without RPBE)", "signs": "agree"}, "entrance": "PET-MAD pressed the molecule through the layer onto the slab and lifted it off in several ways, and DFT relaxed only the highest point of the lowest one or two, with the height of its centre held and springs that keep its bonds from stretching far, which can raise it. A point whose layer then moved by over 0.8 Å is passed over, so the easiest way in may be lower. It lay 4.1 Å from the slab, and at -0.34 eV against the free molecule in rev-vdW-DF2. So no clear barrier over the gas was seen, but the potential may hide one further in. The layer moved by up to 0.6 Å in that relaxation, so a point further in may lie higher.", "in_rev-vdW-DF2": {"bonded": "Rh to 5 Rh; C to 1 Rh (×3); C to 2 Rh", "bonded_on_the_clean_face": "Rh to 5 Rh; C to 1 Rh (×4); O to 1 Rh", "bonds_to_the_slab_Å": {"Rh1–Rh(s)": [2.61, 2.61, 2.64, 2.67, 2.69], "C2–Rh(s)": [1.99], "C4–Rh(s)": [2.04], "C7–Rh(s)": [2.15], "C8–Rh(s)": [2.23, 2.35]}, "own_bonds_Å": {"Rh1–C2": 2.0, "C2–O3": 1.18, "Rh1–C4": 2.0, "C4–O5": 1.18, "Rh1–O6": 2.07, "O6–C7": 1.31, "C7–C8": 1.5, "C8–C10": 1.46, "C10–O11": 1.25, "C10–C12": 1.55, "C12–F13": 1.35, "C12–F14": 1.36, "C12–F15": 1.35, "C7–C16": 1.54, "C16–F17": 1.36, "C16–F18": 1.35, "C16–F19": 1.35}, "bader_charge_e": -1.0, "bader_charges_e": {"Rh1": 0.44, "C2": 0.85, "O3": -1.09, "C4": 0.85, "O5": -1.09, "O6": -0.99, "C7": 0.66, "C8": -0.18, "C10": 0.9, "O11": -1.1, "C12": 1.73, "F13": -0.61, "F14": -0.64, "F15": -0.65, "C16": 1.73, "F17": -0.65, "F18": -0.64, "F19": -0.61}, "work_function_eV": {"the_layer_alone": 4.57, "with_it": 5.28}, "wavenumbers_cm-1": "37 49 56 67 69 74 78 81 87 105 110 133 139 179 193 209 215 222 229 264 276 303 359 367 377 387 400 403 413 421 433 463 483 503 546 563 603 633 657 711 752 789 911 965 1040 1064 1076 1089 1098 1156 1192 1233 1332 1488 1795 1828 2961", "to_the_nearest_spectators_Å": ["F18–H(l) 2.26", "F17–H(l) 2.32", "F14–H(l) 2.35"], "structure_Å": "Rh1 0.00 0.00 0.79; C2 -0.36 -1.85 1.43; O3 0.06 -2.49 2.33; C4 1.87 0.27 1.45; O5 2.42 0.27 2.49; O6 -0.80 0.65 2.58; C7 -1.95 1.19 2.26; C8 -2.02 2.62 1.79; H9 -2.86 3.14 2.29; C10 -0.78 3.38 1.79; O11 0.33 3.00 1.35; C12 -0.73 4.64 2.69; F13 -0.04 4.34 3.81; F14 -1.95 5.08 3.09; F15 -0.10 5.67 2.08; C16 -3.03 0.82 3.30; F17 -4.24 1.38 3.03; F18 -3.21 -0.51 3.39; F19 -2.66 1.27 4.52; Rh(s) -0.24 1.40 -1.50; Rh(s) 0.30 -1.28 -1.47; Rh(s) 2.18 0.50 -0.55; Rh(s) -2.38 0.96 0.16; Rh(s) -1.84 -1.82 0.11; Rh(s) -2.86 3.62 -0.01; H(l) -3.05 -2.06 1.75; H(l) -5.56 1.17 1.13; H(l) -3.30 6.57 1.86"}, "run_times": ["a search for a fragment's layers with the learned potential PET-MAD (240 atoms): 11,881 s on 16 vCPUs (Intel Xeon).", "anneals by molecular dynamics, and relaxations with a learned potential, and not DFT (160 atoms): 40 s on one shared H100.", "relaxations with a learned potential, and not DFT, 2 runs (160 to 179 atoms): 2 to 6 s each on one shared H100.", "rev-vdW-DF2 relaxation of a slab in our DFT code, 8 runs (160 to 179 atoms): 486 to 2,025 s each on 16 vCPUs (AMD EPYC, Intel Xeon).", "rev-vdW-DF2 single point on a slab in our DFT code, with a search for lower electronic states, 7 runs (160 to 179 atoms): 197 to 1,751 s each on 16 vCPUs (AMD EPYC, Intel Xeon).", "a search for a fragment's poses with the learned potential PET-MAD (139 atoms): 3,197 s on 16 vCPUs (Intel Xeon).", "a search for a fragment's poses among spectators with the learned potential PET-MAD (179 atoms): 2,241 s on 16 vCPUs (AMD EPYC).", "r²SCAN+rVV10 single point on a slab in our DFT code, with a search for lower electronic states, 4 runs (160 to 179 atoms): 283 to 410 s each on 16 vCPUs (AMD EPYC, Intel Xeon).", "optB88-vdW single point on a slab in our DFT code, with a search for lower electronic states, 4 runs (160 to 179 atoms): 97 to 211 s each on 16 vCPUs (AMD EPYC, Intel Xeon).", "RPBE single point on a slab in our DFT code, with a search for lower electronic states, 4 runs (160 to 179 atoms): 111 to 133 s each on 16 vCPUs (AMD EPYC, Intel Xeon).", "rev-vdW-DF2 force constants of an adsorbate by finite differences in our DFT code, 4 runs (179 atoms): 1,723 to 3,247 s each on 16 vCPUs (AMD EPYC, Intel Xeon).", "rev-vdW-DF2 relaxation with a molecule's height held in our DFT code, with the learned potential PET-MAD choosing the steps, 2 runs (179 atoms): 1,113 to 1,304 s each on 16 vCPUs (AMD EPYC, Intel Xeon)."]}